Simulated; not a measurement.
{"guest": "C", "face": "Mo(111)", "about": "C on the face and between the atoms under it. That bears on whether it gathers at the face of a growing film of Mo, or is buried in it. The face was cut from the crystal with a = 3.15 Å.", "coverage": "1 C atom in the cell, or 1.9 on each nm²", "method": "Plane-wave PAW DFT in VASP 6.6.1, with its usual datasets at 450 eV. rev-vdW-DF2 made the structures, from the proposals of the learned potential PET-MAD. RPBE, BEEF-vdW and r²SCAN+rVV10 are single points on those, with all lengths scaled to each one's own lattice. The face is an ideal one, in a small cell with no other defect, and energies are electronic unless they say otherwise. The slab is Mo36, 9.7 Å thick with its lowest 9 atoms held, in a cell of 0.52 nm² by 23.5 Å. Its k-mesh is 3×3 for structures and 5×5 for energies, which are extrapolated from a Gaussian smearing of 0.2 eV, and have a dipole correction. The slab's runs have no spin, and each state was tested for a magnet from one start in rev-vdW-DF2. As the clean slab relaxed, an atom moved by 0.34 Å from the ideal cut. Against rev-vdW-DF2's, lengths are +0.9% in RPBE, +0.6% in BEEF-vdW, +0.0% in r²SCAN+rVV10. A depth is measured from the surface that a ball of radius 4 Å traces as it rolls over the film's nuclei. An atom is on the face where that is negative, shallow down to 2.15 Å, and deep from there to 4.3 Å.", "search": "PET-MAD relaxed 81 starts of the atom, on the face and under it, and found 8 minima that leave the other atoms on their sites. DFT relaxed the lowest few of each zone. A zone's state is the lowest that ended there. Any structure in which whole planes of the film had slid was set aside, even if lower, since these values are for the unfaulted film. PET-MAD then tried 45 bands between near minima, and 48 pushes of the atom. A top is the highest saddle that DFT converged on the lowest route that was found between two states, and was followed down on both sides. A route may begin at any site on the face whose depth is less than −0.8 Å, since moves along the face are taken to be easier. A lower state or route may exist, and a hop this near the face needn't have the bulk's barrier. Last, as a test, each buried state with a film atom over 0.6 Å off its clean site was shaken at random, by about 0.08 Å an atom, and relaxed again. One such shake can miss an unstable state.", "known_errors": ["Our check against measurements, mostly quoted ones, had only lone atoms in pure metals, with no halogen and only two on a lattice site. It added the interstitials' zero-point energies. For the deepest H's energy against the enthalpy of solution in the bulk, in 14 cases (H), rev-vdW-DF2 was off by a mean 0.11 eV (24% of their mean size), and by 21% in the changes between them, which met our mark. The first figure is 42% in RPBE, 52% in BEEF-vdW and 23% in r²SCAN+rVV10. For the face's state against the deepest, beside the enthalpy of segregation, in 15 cases (C, S, Si and H), rev-vdW-DF2 was off by a mean 0.29 eV (23% of their mean size), and by 56% in the changes between them, which missed our mark. The first figure is 25% in RPBE, 25% in BEEF-vdW and 30% in r²SCAN+rVV10. Those on a lattice site were off by 0.70 eV (50%) and 0.75 eV (79%), against measurements that we had marked beforehand as weak.", "For the barriers against measured ones, most of which are of diffusion in the bulk and were set beside the inner hop's, in 15 cases (C, H, N and O), rev-vdW-DF2 was off by a mean 0.24 eV (18% of their mean size), and by 34% in the changes between them, which missed our mark. The first figure is 17% in RPBE, 19% in BEEF-vdW and 19% in r²SCAN+rVV10.", "In random samples, the differences between a case's states and tops moved by a mean 0.01 eV (1% of their mean size) and at most 0.10 eV, in 174 cases, with two more k-points each way in rev-vdW-DF2. Lone atoms' formation energies then moved by a mean 0.01 eV (1% of their mean size) and at most 0.14 eV, in 171 cases. The Bader charges' grid wasn't tested.", "Our DFT code, a second code with its own datasets, differed on the energies between states and tops by a mean 0.02 eV (1% of their mean size) and at most 0.14 eV, in 122 cases, and in r²SCAN+rVV10 by a mean 0.02 eV (1% of their mean size) and at most 0.15 eV, in 122 cases. It didn't repeat the formation energies.", "On lattice sites, a larger slab moved those differences in rev-vdW-DF2 by a mean 0.11 eV (13% of their mean size) and at most 0.53 eV, in 18 cases, and the formation energies by a mean 0.09 eV (5% of their mean size) and at most 0.59 eV, in 20 cases.", "Between the atoms, a larger slab moved those differences in rev-vdW-DF2 by a mean 0.08 eV (4% of their mean size) and at most 0.37 eV, in 9 cases, and the formation energies by a mean 0.05 eV (4% of their mean size) and at most 0.20 eV, in 9 cases.", "With three times the starts, on the same potential, 1 of 119 states and 1 of 15 tops were new or over 0.05 eV lower."], "states": {"on the face": {"formation_energy_eV": {"from": "CH4 less 2 H2, in the gas", "rev-vdW-DF2": 1.17, "RPBE": 1.5, "BEEF-vdW": 1.27, "r²SCAN+rVV10": 1.32, "range": "0.33 eV, 25% of their mean size", "signs": "agree"}, "in_rev-vdW-DF2": {"depth_Å": -0.89, "height_over_the_clean_face's_outermost_atoms_Å": 0.38, "nearest_neighbours_Å": {"Mo": [2.06, 2.06, 2.11, 2.15]}, "bader_charge_e": -1.14, "largest_move_of_a_film_atom_Å": 0.24, "strain_energy_of_the_film_without_its_guests_on_the_structures_mesh_eV": 0.53, "wavenumbers_cm-1": "357 483 499", "it_and_its_neighbours_Å": "C 0.00 0.00 0.38; Mo 0.20 2.03 0.10; Mo 0.20 -2.04 0.10; Mo 1.77 0.00 -0.77; Mo -1.04 0.00 -1.50"}}, "shallow": {"formation_energy_eV": {"from": "CH4 less 2 H2, in the gas", "rev-vdW-DF2": 1.96, "RPBE": 2.38, "BEEF-vdW": 2.19, "r²SCAN+rVV10": 2.29, "range": "0.42 eV, 19% of their mean size", "signs": "agree"}, "energy_over_that_on_the_face_eV": {"rev-vdW-DF2": 0.8, "RPBE": 0.88, "BEEF-vdW": 0.92, "r²SCAN+rVV10": 0.96, "range": "0.16 eV, 18% of their mean size", "signs": "agree"}, "in_rev-vdW-DF2": {"depth_Å": 1.76, "height_over_the_clean_face's_outermost_atoms_Å": -2.34, "nearest_neighbours_Å": {"Mo": [2.03, 2.11, 2.12, 2.13, 2.13, 2.29]}, "bader_charge_e": -1.29, "largest_move_of_a_film_atom_Å": 0.87, "strain_energy_of_the_film_without_its_guests_on_the_structures_mesh_eV": 1.78, "wavenumbers_cm-1": "452 588 706", "it_and_its_neighbours_Å": "C 0.00 0.00 -2.34; Mo -1.03 0.00 -0.60; Mo 1.80 0.00 -3.44; Mo -0.94 0.00 -4.24; Mo 0.24 -2.11 -2.38; Mo 0.24 2.11 -2.38; Mo 1.65 0.00 -0.76"}}, "deep": {"formation_energy_eV": {"from": "CH4 less 2 H2, in the gas", "rev-vdW-DF2": 2.08, "RPBE": 2.44, "BEEF-vdW": 2.22, "r²SCAN+rVV10": 2.32, "range": "0.36 eV, 16% of their mean size", "signs": "agree"}, "energy_over_that_on_the_face_eV": {"rev-vdW-DF2": 0.91, "RPBE": 0.94, "BEEF-vdW": 0.95, "r²SCAN+rVV10": 1.0, "range": "0.09 eV, 9% of their mean size", "signs": "agree"}, "in_rev-vdW-DF2": {"depth_Å": 3.74, "height_over_the_clean_face's_outermost_atoms_Å": -4.25, "nearest_neighbours_Å": {"Mo": [1.96, 1.96, 2.15, 2.17, 2.17, 2.23]}, "bader_charge_e": -1.4, "largest_move_of_a_film_atom_Å": 0.5, "strain_energy_of_the_film_without_its_guests_on_the_structures_mesh_eV": 1.55, "wavenumbers_cm-1": "510 514 880", "it_and_its_neighbours_Å": "C 0.00 0.00 -4.25; Mo 0.77 -1.33 -3.03; Mo -0.82 1.42 -5.33; Mo 0.59 -1.02 -6.05; Mo -1.90 -1.06 -4.21; Mo 1.86 1.11 -4.21; Mo -0.61 1.06 -2.38"}}}, "barriers": {"rates": "By transition-state theory for one atom, at kT/h over the highest in free energy of the top and the two states, with no tunnelling or count of equivalent paths. Only that atom vibrates, harmonically and as in rev-vdW-DF2, with modes under 50 cm⁻¹ raised to that. At a top it has the two modes across its own motion.", "°C": [200, 300, 400], "from the face to the shallow state": {"route": "PET-MAD's route has 4 saddles, of which DFT tried the highest 1. DFT tried the tops of 2 routes.", "inward": {"barrier_eV": {"rev-vdW-DF2": 2.29, "RPBE": 2.35, "BEEF-vdW": 2.36, "r²SCAN+rVV10": 2.49, "range": "0.20 eV, 8% of their mean size"}, "rev-vdW-DF2_zero_point_change_to_the_top_eV": 0.0, "rev-vdW-DF2_prefactor_at_300_°C_per_s": "5.5e+12", "log10_rate_constant_per_s": {"rev-vdW-DF2": [-11.7, -7.4, -4.4], "RPBE": [-12.3, -7.9, -4.8], "BEEF-vdW": [-12.4, -8.0, -4.9], "r²SCAN+rVV10": [-13.8, -9.1, -5.9], "range": [2.1, 1.7, 1.5]}}, "outward": {"barrier_eV": {"rev-vdW-DF2": 1.5, "RPBE": 1.47, "BEEF-vdW": 1.44, "r²SCAN+rVV10": 1.53, "range": "0.09 eV, 6% of their mean size"}, "rev-vdW-DF2_zero_point_change_to_the_top_eV": -0.03, "rev-vdW-DF2_prefactor_at_300_°C_per_s": "8.1e+12", "log10_rate_constant_per_s": {"rev-vdW-DF2": [-2.8, 0.0, 1.9], "RPBE": [-2.5, 0.2, 2.1], "BEEF-vdW": [-2.2, 0.5, 2.4], "r²SCAN+rVV10": [-3.1, -0.3, 1.7], "range": [0.9, 0.8, 0.7]}}, "top_in_rev-vdW-DF2": {"depth_Å": 1.25, "height_over_the_clean_face's_outermost_atoms_Å": -1.88, "nearest_neighbours_Å": {"Mo": [2.0, 2.03, 2.04, 2.06, 2.39]}, "bader_charge_e": -1.23, "largest_move_of_a_film_atom_Å": 0.55, "strain_energy_of_the_film_without_its_guests_on_the_structures_mesh_eV": 1.95, "wavenumbers_cm-1": "587 705", "it_and_its_neighbours_Å": "C 0.00 0.00 -1.88; Mo -1.73 0.54 -1.04; Mo 1.26 0.67 -0.44; Mo 1.27 0.36 -3.44; Mo -0.25 -1.91 -2.60; Mo -0.20 -1.61 -0.12"}, "minima_on_its_two_sides_in_rev-vdW-DF2": {"outer": {"is": "shallow", "depth_Å": 0.85, "eV_against_the_top_on_the_structures_mesh": -1.46}, "inner": {"is": "shallow", "depth_Å": 1.76, "eV_against_the_top_on_the_structures_mesh": -1.5}}}, "from the shallow state to the deep state": {"route": "PET-MAD's route has 2 saddles, of which DFT tried the highest 2.", "inward": {"barrier_eV": {"rev-vdW-DF2": 1.75, "RPBE": 1.66, "BEEF-vdW": 1.62, "r²SCAN+rVV10": 1.77, "range": "0.15 eV, 9% of their mean size"}, "rev-vdW-DF2_zero_point_change_to_the_top_eV": -0.03, "rev-vdW-DF2_prefactor_at_300_°C_per_s": "8.0e+12", "log10_rate_constant_per_s": {"rev-vdW-DF2": [-5.5, -2.2, 0.0], "RPBE": [-4.5, -1.4, 0.7], "BEEF-vdW": [-4.1, -1.1, 1.0], "r²SCAN+rVV10": [-5.7, -2.4, -0.1], "range": [1.6, 1.3, 1.1]}}, "outward": {"barrier_eV": {"rev-vdW-DF2": 1.64, "RPBE": 1.6, "BEEF-vdW": 1.59, "r²SCAN+rVV10": 1.73, "range": "0.14 eV, 9% of their mean size"}, "rev-vdW-DF2_zero_point_change_to_the_top_eV": -0.04, "rev-vdW-DF2_prefactor_at_300_°C_per_s": "8.6e+12", "log10_rate_constant_per_s": {"rev-vdW-DF2": [-4.1, -1.1, 1.0], "RPBE": [-3.7, -0.8, 1.3], "BEEF-vdW": [-3.7, -0.8, 1.3], "r²SCAN+rVV10": [-5.2, -2.0, 0.3], "range": [1.5, 1.2, 1.0]}}, "top_in_rev-vdW-DF2": {"depth_Å": 3.22, "height_over_the_clean_face's_outermost_atoms_Å": -3.76, "nearest_neighbours_Å": {"Mo": [1.96, 2.01, 2.03, 2.03]}, "bader_charge_e": -1.25, "largest_move_of_a_film_atom_Å": 0.38, "strain_energy_of_the_film_without_its_guests_on_the_structures_mesh_eV": 1.76, "wavenumbers_cm-1": "608 696", "it_and_its_neighbours_Å": "C 0.00 0.00 -3.76; Mo -0.46 -1.80 -4.36; Mo 1.16 0.63 -5.27; Mo 0.97 0.84 -2.19; Mo -1.80 0.66 -3.09"}, "minima_on_its_two_sides_in_rev-vdW-DF2": {"outer": {"is": "deep", "depth_Å": 2.67, "eV_against_the_top_on_the_structures_mesh": -1.24}, "inner": {"is": "deep", "depth_Å": 3.74, "eV_against_the_top_on_the_structures_mesh": -1.64}}}}, "run_times": ["rev-vdW-DF2 single points on a crystal at several volumes in VASP (1 atoms): 353 s on 16 vCPUs (AMD EPYC).", "RPBE single points on a crystal at several volumes in VASP (1 atoms): 25 s on 16 vCPUs (AMD EPYC).", "BEEF-vdW single points on a crystal at several volumes in VASP (1 atoms): 420 s on 16 vCPUs (AMD EPYC).", "r²SCAN+rVV10 single points on a crystal at several volumes in VASP (1 atoms): 94 s on 16 vCPUs (AMD EPYC).", "a search with the learned potential PET-MAD, 6 runs (36 to 37 atoms): 13 to 1,929 s each on 16 vCPUs (AMD EPYC, Intel Xeon).", "rev-vdW-DF2 relaxation of a slab in VASP, with the learned potential PET-MAD choosing the steps, 10 runs (36 to 37 atoms): 427 to 1,101 s each on 16 vCPUs (AMD EPYC, Intel Xeon).", "rev-vdW-DF2 single point on a slab in VASP, with Bader's charges by critic2, 7 runs (36 to 37 atoms): 460 to 685 s each on 16 vCPUs (AMD EPYC, Intel Xeon).", "RPBE, BEEF-vdW and r²SCAN+rVV10 single points on a slab in VASP, 6 runs (36 to 37 atoms): 1,402 to 3,963 s each on 16 vCPUs (AMD EPYC, Intel Xeon).", "rev-vdW-DF2 test for spin in VASP (36 atoms): 1,509 s on 16 vCPUs (AMD EPYC).", "rev-vdW-DF2 test for spin, force constants of a guest, and single point without it in VASP, 5 runs (37 atoms): 1,430 to 6,841 s each on 16 vCPUs (AMD EPYC).", "rev-vdW-DF2 search for a saddle in VASP, with the learned potential PET-MAD choosing the steps, 4 runs (37 atoms): 921 to 1,446 s each on 16 vCPUs (AMD EPYC).", "rev-vdW-DF2 relaxations from a saddle's two sides in VASP, with the learned potential PET-MAD choosing the steps, 2 runs (37 atoms): 2,291 to 2,836 s each on 16 vCPUs (AMD EPYC, Intel Xeon).", "rev-vdW-DF2 relaxation of a molecule, and its single points in four functionals, in VASP, 2 runs (2 to 5 atoms): 132 to 153 s each on 16 vCPUs (AMD EPYC)."]}